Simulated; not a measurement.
{"formula": "KNd(SO4)2", "space_group": "P-1", "property": "band gap under pressure", "method": {"name": "r²SCAN, from cells of slightly less and more volume with the shape and atoms relaxed, at 0 K", "program": "our DFT code", "known_error": "In our tests of r²SCAN on nine mostly stiff crystals without moments, the gap's dE/d ln V was on average 1.0 eV from the measured one and its dE/dP 7 meV per GPa, though a soft crystal's error per GPa can be many times that; none of those tests used our PAW files with 4f in the core."}, "notes": ["The remaining notes are on the crystal's structure and ground state.", "Nd is calculated as trivalent, with its 4f electrons held in the core, so their moment and levels are left out. Its PAW file is pslibrary's, regenerated with an added f projector that was set by agreement with VASP.", "The gap in r²SCAN is usually too narrow, but the 4f levels that are left out, above all Pr's and Tb's, can really lie inside a wide gap, and make the real one narrower still."], "caution": "Some of these results are doubtful; see the notes after them.", "values": {"gap_slope_with_pressure_meV_per_GPa": null, "gap_slope_with_log_volume_eV": null, "least_direct_gap_slope_with_log_volume_eV": null, "hydrostatic_bulk_modulus_GPa": null}, "structure": {"cell": {"a": 5.427, "b": 6.955, "c": 8.447, "alpha": 86.06, "beta": 88.56, "gamma": 88.26}, "sites": [["K", "2i", 0.2487, 0.1512, 0.3131], ["Nd", "2i", 0.185, 0.3187, 0.7961], ["S", "2i", 0.2581, 0.6731, 0.4309], ["S", "2i", 0.2788, 0.8014, 0.954], ["O", "2i", 0.037, 0.8061, 0.4248], ["O", "2i", 0.123, 0.6395, 0.9136], ["O", "2i", 0.164, 0.8783, 0.0978], ["O", "2i", 0.2225, 0.5359, 0.3069], ["O", "2i", 0.2758, 0.5773, 0.5904], ["O", "2i", 0.288, 0.9507, 0.8222], ["O", "2i", 0.4673, 0.2737, 0.0136], ["O", "2i", 0.4828, 0.7848, 0.3927]], "relaxed_in": "r²SCAN", "starting_structure": "a calculated one from the Materials Project"}, "ground_state": {"method": "r²SCAN", "program": "our DFT code", "energy_above_hull_meV_per_atom": 5, "band_gap_eV": 6.3, "magnetic_order_without_4f_moments": "none"}, "notes_on_the_results": {"notes": ["Under pressure the cell's shape doesn't follow smoothly, so the numbers that follow may be far off, and don't count as results. With 2% less and more volume (steps of 0.02 in ln V), and the shape and atoms relaxed, the pressure changes by +0.97 and −0.43 GPa, which is a bulk modulus of 34.9 GPa. Each 1% of volume changes a by 0.19%, b by 0.15% and c by 0.68%, and the angles too. The r²SCAN gap changes by +61 meV when squeezed and by −47 meV when stretched. Those make no single slope. The squeezed side alone gives a dE/d ln V of −3.03 eV and the stretched side −2.33, and neither counts as a result. The least direct gap changes by +54 meV when squeezed and by −28 meV when stretched. Those make no single slope. The squeezed side alone gives a dE/d ln V of −2.70 eV and the stretched side −1.42, and neither counts as a result.", "The remaining notes are on the crystal's structure and ground state.", "The crystal lies 5 meV per atom above another structure of this formula, a measured one (COD 1540153) in space group P2_1/c."]}, "run_times": {"this_property": ["Our DFT code, r²SCAN relaxation in a fixed cell, 11 runs (24 atoms, 120 k-points): from 36 s (5 steps) to 65 s (6 steps) on 16 vCPUs (AMD EPYC), summing to 8.8 min.", "Our DFT code, r²SCAN single point with band energies, 3 runs (24 atoms, bands at 84 k-points): from 15 s (32 k-points) to 23 s (36 k-points) on 16 vCPUs (AMD EPYC), summing to 57 s.", "Together these used 2.6 vCPU-hours."]}}